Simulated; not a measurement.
{"material": "amorphous Y₀.₇Si₀.₃O₁.₄₁N₀.₁₆ on SiGe₃", "family": "amorphous insulators on silicon, germanium and other cubic channels", "design": {"channel": "SiGe3", "host": "Y", "guest": "Si", "share": 0.3, "nitrogen": 0.1}, "what": "one periodic stack of amorphous Y₀.₇Si₀.₃O₁.₄₁N₀.₁₆ and SiGe₃(001), with two interfaces", "formula": "Y35Ge64N9O85Si39", "method": "A stack is periodic, with two abrupt interfaces on SiGe₃(001), and has no native oxide, interlayer, hydrogen or fixed charge. The insulator has just enough extra anions to take the electrons of the faces' cut bonds. The channel is an unstrained, ordered cell of eight atoms, and not a random alloy. The insulator was melted and quenched between the faces by the learned potential PET-MAD, with every mass set to 25 u, under restraints that keep the channel whole, its back bonds free of anions, the anions apart and the film unpolarised. Then r²SCAN relaxed it for up to about eight steps at one k-point, with the channel's inner planes held, and lined up the two sides by the potentials at their atoms. The insulator's edges are medians over 6 cells of the glass alone, which PET-MAD quenched and r²SCAN relaxed. They are from PBE0 with 1/ε∞ of exact exchange, in one snapshot of PET-MAD's zero-point and 300 K vibrations. The channel's edges are HSE06's at r²SCAN's lattice, with the valence edge raised as spin–orbit coupling raises r²SCAN's. The code is our DFT code, but for the channel's lattice and spin–orbit shift and the glass's ε∞, which are VASP's.", "check_against_measurements": {"summary": "This method failed its check, against internal photoemission from one group on 12 channels and photoemission from seven groups on silicon. Between channels, a change in the insulator's conduction edge over the channel's valence edge was 0.68 eV off (root mean square), where 0.5 was allowed and predicting no change gives 0.70. A change of insulator was 0.69 eV off for electrons, against 0.64, and 0.87 for holes, against 0.92. Without silica, both were about twice as far off as predicting no change. Against internal photoemission, the conduction edges of insulators other than silica lay 0.5 eV too low on silicon, on average, and 0.5 eV too high on germanium. Barriers for holes were 0.7 eV too high on average, and Al₂O₃'s and HfO₂'s on silicon 0.9 to 2.3 eV too high. Nine of the alloy channels weren't compared, SiGe among them. The channel's gap, which the barrier for electrons subtracts, is unchecked, as are the density, the permittivity and the bonds.", "properties": {}}, "caveats": ["The potential feels no long-range field, and it sets where the ions near the interface end up, and so the interface's dipole. Melting eight pairs again in r²SCAN moved their mean barriers by up to 0.7 eV, and the standard errors leave that out.", "A stack has a gap if r²SCAN gives it over 0.3 eV at its one k-point. The others are averaged in, and the mean is unsound if they are the majority.", "By our own rule, a cell is partly crystallised if its cations' strongest Bragg peak is over half a perfect crystal's. Glassy ones have 0.15 to 0.4 of it, and some lie between.", "The hybrid's gaps of these glasses can miss those of real films by about 2 eV either way. Silica's is 9.9 eV against a measured 8.9 (Afanas'ev and Stesmans, 2000)."], "this_stack": {"electron_barrier_ev": 2.179, "hole_barrier_ev": 2.71, "r2scan_gap_at_one_k_point_ev": 1.099}, "mean_of_all_stacks": {"electron_barrier_ev": 2.541, "hole_barrier_ev": 2.35, "percent_with_a_gap": 90.0}, "partly_crystallised": false, "strongest_bragg_peak_of_the_cations": 0.211, "mean_atom_of_the_channel_faces": {"bonds_to_insulator_anions": 1.938, "bonds_to_insulator_cations": 0.0, "bonds_along_the_face": 0.125, "share_with_under_four_bonds": 0.0}, "largest_force_left_ev_angstrom": 0.048, "quench_ps": 13.8, "structure_from_learned_potential": {"lattice_angstrom": [[11.229, 0.0, 0.0], [0.0, 11.229, 0.0], [0.0, 0.0, 32.326]], "sites_fractional": [["Ge", 0.0071, 0.9802, 0.4308], ["Ge", 0.2715, 0.2638, 0.4299], ["Ge", 0.995, 0.5249, 0.4478], ["Ge", 0.2759, 0.7855, 0.4335], ["Ge", 0.433, 0.947, 0.4401], ["Ge", 0.8328, 0.2811, 0.4353], ["Ge", 0.5049, 0.4703, 0.4293], ["Ge", 0.7829, 0.7872, 0.4329], ["Ge", 0.3823, 0.1126, 0.3918], ["Ge", 0.3698, 0.6177, 0.3943], ["Ge", 0.8778, 0.1123, 0.3902], ["Ge", 0.8835, 0.6334, 0.3916], ["Si", 0.1051, 0.3525, 0.3925], ["Si", 0.1387, 0.8747, 0.3859], ["Si", 0.6553, 0.3652, 0.3917], ["Si", 0.6164, 0.8819, 0.3974], ["Si", 0.2523, 0.005, 0.3459], ["Si", 0.2357, 0.4941, 0.3511], ["Si", 0.7395, 0.9964, 0.3501], ["Si", 0.7562, 0.5029, 0.3489], ["Ge", 0.9954, 0.238, 0.3448], ["Ge", 0.007, 0.7533, 0.3465], ["Ge", 0.5106, 0.2487, 0.3498], ["Ge", 0.5006, 0.7482, 0.3511], ["Ge", 0.1264, 0.1236, 0.3039], ["Ge", 0.3736, 0.3764, 0.3039], ["Ge", 0.1264, 0.6236, 0.3039], ["Ge", 0.3736, 0.8764, 0.3039], ["Ge", 0.6264, 0.1236, 0.3039], ["Ge", 0.8736, 0.3764, 0.3039], ["Ge", 0.6264, 0.6236, 0.3039], ["Ge", 0.8736, 0.8764, 0.3039], ["Ge", 0.0014, 0.9986, 0.2596], ["Ge", 0.2486, 0.2514, 0.2596], ["Ge", 0.0014, 0.4986, 0.2596], ["Ge", 0.2486, 0.7514, 0.2596], ["Ge", 0.5014, 0.9986, 0.2596], ["Ge", 0.7486, 0.2514, 0.2596], ["Ge", 0.5014, 0.4986, 0.2596], ["Ge", 0.7486, 0.7514, 0.2596], ["Ge", 0.3736, 0.1236, 0.2161], ["Ge", 0.3736, 0.6236, 0.2161], ["Ge", 0.8736, 0.1236, 0.2161], ["Ge", 0.8736, 0.6236, 0.2161], ["Si", 0.1264, 0.3764, 0.2161], ["Si", 0.1264, 0.8764, 0.2161], ["Si", 0.6264, 0.3764, 0.2161], ["Si", 0.6264, 0.8764, 0.2161], ["Si", 0.2486, 0.9986, 0.1737], ["Si", 0.2486, 0.4986, 0.1737], ["Si", 0.7486, 0.9986, 0.1737], ["Si", 0.7486, 0.4986, 0.1737], ["Ge", 0.0014, 0.2514, 0.1737], ["Ge", 0.0014, 0.7514, 0.1737], ["Ge", 0.5014, 0.2514, 0.1737], ["Ge", 0.5014, 0.7514, 0.1737], ["Ge", 0.1264, 0.1236, 0.1303], ["Ge", 0.3736, 0.3764, 0.1303], ["Ge", 0.1264, 0.6236, 0.1303], ["Ge", 0.3736, 0.8764, 0.1303], ["Ge", 0.6264, 0.1236, 0.1303], ["Ge", 0.8736, 0.3764, 0.1303], ["Ge", 0.6264, 0.6236, 0.1303], ["Ge", 0.8736, 0.8764, 0.1303], ["Ge", 0.0019, 0.9958, 0.0857], ["Ge", 0.2543, 0.2471, 0.0828], ["Ge", 0.0048, 0.4951, 0.0847], ["Ge", 0.2558, 0.7482, 0.0844], ["Ge", 0.4968, 0.9997, 0.0802], ["Ge", 0.7566, 0.2448, 0.0872], ["Ge", 0.4991, 0.4978, 0.0871], ["Ge", 0.7468, 0.7605, 0.0848], ["Ge", 0.3715, 0.1274, 0.0317], ["Ge", 0.3789, 0.6155, 0.0393], ["Ge", 0.8721, 0.1143, 0.0415], ["Ge", 0.8844, 0.6382, 0.0453], ["Si", 0.1291, 0.369, 0.0394], ["Si", 0.1361, 0.8823, 0.0435], ["Si", 0.631, 0.3736, 0.0497], ["Si", 0.634, 0.8835, 0.0359], ["Si", 0.2243, 0.0022, 0.9915], ["Si", 0.2291, 0.5126, 0.9979], ["Si", 0.7344, 0.0338, 0.9916], ["Si", 0.75, 0.5084, 0.0145], ["Ge", 0.0204, 0.2131, 0.9975], ["Ge", 0.0284, 0.7465, 0.999], ["Ge", 0.5375, 0.2523, 0.997], ["Ge", 0.54, 0.7123, 0.9975], ["O", 0.7713, 0.3888, 0.9071], ["O", 0.4783, 0.9156, 0.7586], ["N", 0.043, 0.9167, 0.6373], ["O", 0.1098, 0.0867, 0.9743], ["O", 0.5507, 0.0128, 0.5989], ["Y", 0.9615, 0.9662, 0.9162], ["O", 0.2285, 0.3846, 0.8632], ["O", 0.8313, 0.4294, 0.9832], ["O", 0.4201, 0.695, 0.804], ["O", 0.1331, 0.2242, 0.6289], ["O", 0.9529, 0.2591, 0.9489], ["Y", 0.2827, 0.4286, 0.51], ["Y", 0.6243, 0.2018, 0.7057], ["O", 0.819, 0.5984, 0.6991], ["O", 0.2866, 0.9422, 0.6041], ["Y", 0.8552, 0.8019, 0.6085], ["O", 0.461, 0.5144, 0.6814], ["Y", 0.3601, 0.3051, 0.7363], ["O", 0.2038, 0.4308, 0.7078], ["Y", 0.0938, 0.6773, 0.524], ["N", 0.7939, 0.9844, 0.9473], ["O", 0.0378, 0.1082, 0.7403], ["O", 0.2181, 0.2552, 0.4811], ["O", 0.3848, 0.9685, 0.8451], ["O", 0.2073, 0.7506, 0.6421], ["Y", 0.3871, 0.8277, 0.9104], ["O", 0.1338, 0.6223, 0.9884], ["Si", 0.1692, 0.5521, 0.7332], ["Y", 0.348, 0.0843, 0.6496], ["O", 0.8883, 0.7281, 0.5466], ["O", 0.909, 0.1779, 0.6669], ["O", 0.7063, 0.5722, 0.5388], ["Y", 0.3454, 0.3314, 0.9099], ["Si", 0.7665, 0.2482, 0.5339], ["O", 0.9063, 0.6107, 0.787], ["O", 0.6436, 0.8923, 0.8722], ["O", 0.3834, 0.3769, 0.4488], ["O", 0.8783, 0.8353, 0.8647], ["O", 0.2692, 0.6546, 0.7205], ["O", 0.1971, 0.7947, 0.4825], ["Y", 0.8832, 0.4832, 0.8535], ["Si", 0.1816, 0.0844, 0.7516], ["O", 0.4567, 0.0213, 0.916], ["O", 0.697, 0.3785, 0.6936], ["O", 0.2581, 0.5951, 0.5507], ["O", 0.5086, 0.3538, 0.9534], ["O", 0.0561, 0.6146, 0.7053], ["O", 0.2382, 0.1498, 0.7047], ["Y", 0.4597, 0.607, 0.7411], ["O", 0.6957, 0.128, 0.5484], ["Y", 0.8618, 0.0473, 0.7201], ["O", 0.4532, 0.2415, 0.675], ["Y", 0.9801, 0.0905, 0.6082], ["Si", 0.8071, 0.6492, 0.5153], ["O", 0.9757, 0.4785, 0.918], ["N", 0.4312, 0.4466, 0.7826], ["N", 0.144, 0.5391, 0.7829], ["Si", 0.8852, 0.3849, 0.9392], ["O", 0.4312, 0.6328, 0.6118], ["O", 0.5176, 0.2042, 0.7621], ["Si", 0.4022, 0.6203, 0.561], ["O", 0.7145, 0.417, 0.8167], ["Y", 0.8024, 0.3365, 0.6339], ["Y", 0.6463, 0.0715, 0.9085], ["Y", 0.4944, 0.8338, 0.6048], ["O", 0.1358, 0.5333, 0.4743], ["O", 0.9455, 0.6389, 0.6327], ["Y", 0.6209, 0.9777, 0.8048], ["Y", 0.3023, 0.8647, 0.7918], ["Si", 0.5432, 0.9017, 0.7129], ["N", 0.9766, 0.0786, 0.8574], ["O", 0.6536, 0.5799, 0.7576], ["O", 0.2841, 0.4096, 0.62], ["O", 0.3908, 0.9951, 0.4894], ["O", 0.1299, 0.8246, 0.5642], ["Y", 0.9841, 0.9346, 0.8119], ["Y", 0.1015, 0.8233, 0.6988], ["Y", 0.7856, 0.4335, 0.7488], ["Y", 0.222, 0.9657, 0.5221], ["O", 0.0227, 0.7811, 0.9449], ["O", 0.4546, 0.2046, 0.8678], ["Si", 0.3814, 0.0814, 0.878], ["O", 0.4437, 0.7499, 0.5459], ["O", 0.0854, 0.0456, 0.4721], ["Y", 0.0733, 0.2639, 0.6922], ["Si", 0.6759, 0.0798, 0.5958], ["O", 0.6586, 0.3471, 0.5338], ["Si", 0.2259, 0.2927, 0.5975], ["O", 0.2204, 0.9443, 0.7331], ["O", 0.5883, 0.5034, 0.4743], ["O", 0.4574, 0.9276, 0.6738], ["O", 0.2241, 0.2149, 0.7759], ["Y", 0.6067, 0.5069, 0.9235], ["Y", 0.12, 0.6176, 0.9148], ["Y", 0.6354, 0.5911, 0.659], ["Y", 0.7796, 0.7376, 0.7474], ["O", 0.0979, 0.7731, 0.7935], ["Y", 0.4868, 0.3541, 0.6175], ["O", 0.7148, 0.6503, 0.8757], ["O", 0.6656, 0.1373, 0.8422], ["O", 0.272, 0.9098, 0.9573], ["O", 0.921, 0.8578, 0.7241], ["Y", 0.2901, 0.5754, 0.6529], ["O", 0.6649, 0.1938, 0.6288], ["O", 0.1673, 0.0198, 0.8006], ["O", 0.9664, 0.3317, 0.8274], ["O", 0.871, 0.2627, 0.5708], ["N", 0.8442, 0.2466, 0.4892], ["O", 0.1634, 0.3346, 0.5547], ["O", 0.3463, 0.2106, 0.5938], ["O", 0.9537, 0.4244, 0.6743], ["Y", 0.594, 0.5914, 0.8215], ["Si", 0.9443, 0.569, 0.6753], ["Y", 0.0436, 0.2157, 0.5099], ["O", 0.8124, 0.0013, 0.7871], ["O", 0.6724, 0.7536, 0.623], ["O", 0.9163, 0.5648, 0.4956], ["O", 0.6583, 0.9957, 0.7154], ["N", 0.9878, 0.3688, 0.4304], ["O", 0.2546, 0.1403, 0.8907], ["O", 0.5956, 0.7644, 0.7115], ["Si", 0.7421, 0.7901, 0.8598], ["O", 0.9044, 0.8741, 0.4529], ["Si", 0.6019, 0.4783, 0.5241], ["O", 0.4892, 0.4738, 0.8715], ["Y", 0.5454, 0.3055, 0.8186], ["O", 0.2751, 0.6907, 0.8833], ["Y", 0.1314, 0.2134, 0.8395], ["Si", 0.046, 0.6383, 0.8026], ["O", 0.0905, 0.0843, 0.5536], ["O", 0.7956, 0.9983, 0.606], ["Y", 0.3049, 0.5348, 0.8299], ["O", 0.0376, 0.6136, 0.8524], ["O", 0.7929, 0.2284, 0.751], ["O", 0.6547, 0.5898, 0.9868], ["O", 0.6557, 0.4518, 0.6162], ["Si", 0.1651, 0.8605, 0.6118], ["O", 0.7372, 0.7234, 0.4802], ["N", 0.6385, 0.143, 0.9763], ["O", 0.2571, 0.4698, 0.951], ["N", 0.4634, 0.4862, 0.5454], ["O", 0.5048, 0.7051, 0.9435], ["Y", 0.8392, 0.1876, 0.8182], ["O", 0.7008, 0.7779, 0.8097]]}, "structure_after_r2scan": {"lattice_angstrom": [[11.229, 0.0, 0.0], [0.0, 11.229, 0.0], [0.0, 0.0, 32.326]], "sites_fractional": [["Ge", 0.0061, 0.9831, 0.4299], ["Ge", 0.2703, 0.2702, 0.4302], ["Ge", 0.9905, 0.5277, 0.4482], ["Ge", 0.2777, 0.7918, 0.4331], ["Ge", 0.4316, 0.9541, 0.4398], ["Ge", 0.8276, 0.2846, 0.435], ["Ge", 0.502, 0.4764, 0.4292], ["Ge", 0.7826, 0.7904, 0.4318], ["Ge", 0.3814, 0.1187, 0.3916], ["Ge", 0.3698, 0.622, 0.3942], ["Ge", 0.8776, 0.1166, 0.3903], ["Ge", 0.884, 0.636, 0.3914], ["Si", 0.1031, 0.3553, 0.3931], ["Si", 0.1391, 0.8785, 0.3858], ["Si", 0.6524, 0.3713, 0.3921], ["Si", 0.6167, 0.8864, 0.397], ["Si", 0.2537, 0.0071, 0.3455], ["Si", 0.2356, 0.4955, 0.3514], ["Si", 0.7413, 0.9988, 0.3495], ["Si", 0.7568, 0.5042, 0.3486], ["Ge", 0.9969, 0.2405, 0.3447], ["Ge", 0.0086, 0.7557, 0.346], ["Ge", 0.5119, 0.2515, 0.3493], ["Ge", 0.5014, 0.7514, 0.3506], ["Ge", 0.1264, 0.1236, 0.3039], ["Ge", 0.3736, 0.3764, 0.3039], ["Ge", 0.1264, 0.6236, 0.3039], ["Ge", 0.3736, 0.8764, 0.3039], ["Ge", 0.6264, 0.1236, 0.3039], ["Ge", 0.8736, 0.3764, 0.3039], ["Ge", 0.6264, 0.6236, 0.3039], ["Ge", 0.8736, 0.8764, 0.3039], ["Ge", 0.0014, 0.9986, 0.2596], ["Ge", 0.2486, 0.2514, 0.2596], ["Ge", 0.0014, 0.4986, 0.2596], ["Ge", 0.2486, 0.7514, 0.2596], ["Ge", 0.5014, 0.9986, 0.2596], ["Ge", 0.7486, 0.2514, 0.2596], ["Ge", 0.5014, 0.4986, 0.2596], ["Ge", 0.7486, 0.7514, 0.2596], ["Ge", 0.3736, 0.1236, 0.2161], ["Ge", 0.3736, 0.6236, 0.2161], ["Ge", 0.8736, 0.1236, 0.2161], ["Ge", 0.8736, 0.6236, 0.2161], ["Si", 0.1264, 0.3764, 0.2161], ["Si", 0.1264, 0.8764, 0.2161], ["Si", 0.6264, 0.3764, 0.2161], ["Si", 0.6264, 0.8764, 0.2161], ["Si", 0.2486, 0.9986, 0.1737], ["Si", 0.2486, 0.4986, 0.1737], ["Si", 0.7486, 0.9986, 0.1737], ["Si", 0.7486, 0.4986, 0.1737], ["Ge", 0.0014, 0.2514, 0.1737], ["Ge", 0.0014, 0.7514, 0.1737], ["Ge", 0.5014, 0.2514, 0.1737], ["Ge", 0.5014, 0.7514, 0.1737], ["Ge", 0.1264, 0.1236, 0.1303], ["Ge", 0.3736, 0.3764, 0.1303], ["Ge", 0.1264, 0.6236, 0.1303], ["Ge", 0.3736, 0.8764, 0.1303], ["Ge", 0.6264, 0.1236, 0.1303], ["Ge", 0.8736, 0.3764, 0.1303], ["Ge", 0.6264, 0.6236, 0.1303], ["Ge", 0.8736, 0.8764, 0.1303], ["Ge", 0.9982, 0.9983, 0.0861], ["Ge", 0.2515, 0.2474, 0.0832], ["Ge", 0.0015, 0.4972, 0.0852], ["Ge", 0.2526, 0.7492, 0.0847], ["Ge", 0.4946, 0.0004, 0.0805], ["Ge", 0.7534, 0.2469, 0.0874], ["Ge", 0.4958, 0.5, 0.0875], ["Ge", 0.7451, 0.7607, 0.0852], ["Ge", 0.3662, 0.1272, 0.0316], ["Ge", 0.3721, 0.6149, 0.0394], ["Ge", 0.864, 0.1134, 0.0414], ["Ge", 0.8781, 0.6359, 0.0449], ["Si", 0.1227, 0.3688, 0.0404], ["Si", 0.129, 0.8813, 0.044], ["Si", 0.6241, 0.3734, 0.05], ["Si", 0.6298, 0.8834, 0.0361], ["Si", 0.2137, 0.0036, 0.9926], ["Si", 0.2208, 0.512, 0.9992], ["Si", 0.7248, 0.0331, 0.9914], ["Si", 0.7385, 0.5104, 0.0147], ["Ge", 0.0103, 0.2162, 0.9987], ["Ge", 0.0217, 0.7449, 0.9998], ["Ge", 0.5308, 0.2526, 0.9974], ["Ge", 0.5295, 0.7154, 0.9982], ["O", 0.7593, 0.3847, 0.9054], ["O", 0.4587, 0.9167, 0.759], ["N", 0.0359, 0.9307, 0.6367], ["O", 0.101, 0.0915, 0.977], ["O", 0.5452, 0.0177, 0.5932], ["Y", 0.9471, 0.9602, 0.9161], ["O", 0.214, 0.3891, 0.865], ["O", 0.8099, 0.4317, 0.9808], ["O", 0.4035, 0.6962, 0.804], ["O", 0.1251, 0.2327, 0.6299], ["O", 0.9422, 0.2621, 0.9502], ["Y", 0.2784, 0.4352, 0.5103], ["Y", 0.6046, 0.1958, 0.7068], ["O", 0.7968, 0.6017, 0.6989], ["O", 0.2782, 0.95, 0.6043], ["Y", 0.8429, 0.815, 0.6063], ["O", 0.4478, 0.5202, 0.6793], ["Y", 0.3433, 0.3061, 0.7393], ["O", 0.1864, 0.4348, 0.7081], ["Y", 0.0891, 0.6864, 0.5227], ["N", 0.7815, 0.9837, 0.9466], ["O", 0.0192, 0.1209, 0.7434], ["O", 0.2175, 0.2595, 0.4815], ["O", 0.3566, 0.966, 0.8488], ["O", 0.1933, 0.7583, 0.6407], ["Y", 0.3722, 0.8286, 0.9108], ["O", 0.1267, 0.6218, 0.9891], ["Si", 0.1523, 0.5578, 0.7325], ["Y", 0.3206, 0.0941, 0.6519], ["O", 0.8836, 0.7367, 0.5456], ["O", 0.8965, 0.1846, 0.6671], ["O", 0.7003, 0.584, 0.5388], ["Y", 0.3352, 0.3339, 0.9104], ["Si", 0.7609, 0.26, 0.5332], ["O", 0.8921, 0.6214, 0.7878], ["O", 0.6266, 0.8953, 0.8718], ["O", 0.3806, 0.3835, 0.4493], ["O", 0.8608, 0.8356, 0.8652], ["O", 0.2532, 0.6586, 0.719], ["O", 0.1961, 0.8009, 0.4815], ["Y", 0.869, 0.4865, 0.8528], ["Si", 0.1626, 0.0897, 0.7537], ["O", 0.4433, 0.022, 0.9177], ["O", 0.6711, 0.3714, 0.6932], ["O", 0.2494, 0.6023, 0.5513], ["O", 0.4999, 0.3536, 0.9537], ["O", 0.0368, 0.6204, 0.7061], ["O", 0.2165, 0.1581, 0.7071], ["Y", 0.4436, 0.6082, 0.7406], ["O", 0.6891, 0.1396, 0.5464], ["Y", 0.8496, 0.0532, 0.7204], ["O", 0.4337, 0.243, 0.6785], ["Y", 0.9711, 0.1029, 0.6073], ["Si", 0.8022, 0.6573, 0.5146], ["O", 0.9601, 0.4798, 0.9179], ["N", 0.4184, 0.4491, 0.7834], ["N", 0.1301, 0.5457, 0.7825], ["Si", 0.871, 0.3842, 0.9385], ["O", 0.4232, 0.6452, 0.6113], ["O", 0.5031, 0.2019, 0.7641], ["Si", 0.3935, 0.6318, 0.5602], ["O", 0.7004, 0.4187, 0.8157], ["Y", 0.7847, 0.3422, 0.6344], ["Y", 0.6327, 0.071, 0.908], ["Y", 0.4761, 0.8508, 0.6032], ["O", 0.1311, 0.5383, 0.4746], ["O", 0.9268, 0.6555, 0.635], ["Y", 0.6091, 0.985, 0.8024], ["Y", 0.2837, 0.8678, 0.7929], ["Si", 0.5251, 0.9053, 0.7136], ["N", 0.9603, 0.0801, 0.8589], ["O", 0.636, 0.5865, 0.758], ["O", 0.2739, 0.4191, 0.62], ["O", 0.3846, 0.004, 0.4881], ["O", 0.1223, 0.8343, 0.5631], ["Y", 0.9671, 0.9358, 0.8133], ["Y", 0.0854, 0.8287, 0.6974], ["Y", 0.759, 0.4343, 0.7468], ["Y", 0.2169, 0.9734, 0.5211], ["O", 0.0099, 0.7766, 0.9458], ["O", 0.4398, 0.2013, 0.868], ["Si", 0.3641, 0.0814, 0.8805], ["O", 0.4275, 0.7637, 0.545], ["O", 0.0803, 0.0499, 0.472], ["Y", 0.0563, 0.273, 0.6928], ["Si", 0.6666, 0.0894, 0.5932], ["O", 0.6548, 0.3595, 0.5325], ["Si", 0.218, 0.3007, 0.5981], ["O", 0.2002, 0.9509, 0.7335], ["O", 0.588, 0.5123, 0.4732], ["O", 0.4471, 0.9486, 0.6744], ["O", 0.2135, 0.2148, 0.7793], ["Y", 0.5975, 0.5059, 0.9242], ["Y", 0.1088, 0.6123, 0.9155], ["Y", 0.6156, 0.6124, 0.6543], ["Y", 0.7632, 0.7416, 0.7473], ["O", 0.086, 0.7779, 0.7961], ["Y", 0.4756, 0.3608, 0.6248], ["O", 0.6971, 0.6528, 0.8754], ["O", 0.6529, 0.1403, 0.8419], ["O", 0.2544, 0.9131, 0.9567], ["O", 0.9056, 0.8626, 0.7228], ["Y", 0.2778, 0.5853, 0.6513], ["O", 0.6483, 0.199, 0.6277], ["O", 0.148, 0.022, 0.8018], ["O", 0.9543, 0.3336, 0.8288], ["O", 0.8599, 0.2732, 0.5718], ["N", 0.8417, 0.2543, 0.4892], ["O", 0.1582, 0.3398, 0.5546], ["O", 0.3384, 0.2186, 0.5969], ["O", 0.934, 0.433, 0.6738], ["Y", 0.5751, 0.5931, 0.8219], ["Si", 0.9245, 0.5777, 0.6759], ["Y", 0.0408, 0.2218, 0.5084], ["O", 0.8008, 0.0055, 0.7873], ["O", 0.66, 0.7714, 0.6203], ["O", 0.9095, 0.5709, 0.495], ["O", 0.6453, 0.9916, 0.7202], ["N", 0.9852, 0.3719, 0.4301], ["O", 0.2405, 0.1459, 0.894], ["O", 0.5713, 0.7667, 0.709], ["Si", 0.724, 0.7924, 0.8594], ["O", 0.9062, 0.8741, 0.4516], ["Si", 0.5966, 0.4898, 0.5234], ["O", 0.4781, 0.4718, 0.8726], ["Y", 0.5321, 0.3062, 0.8203], ["O", 0.2619, 0.6887, 0.8842], ["Y", 0.1158, 0.2136, 0.8422], ["Si", 0.0325, 0.6431, 0.8034], ["O", 0.0849, 0.0929, 0.5535], ["O", 0.7878, 0.0113, 0.6047], ["Y", 0.2869, 0.5378, 0.8302], ["O", 0.026, 0.6131, 0.8528], ["O", 0.7738, 0.2289, 0.7508], ["O", 0.642, 0.5929, 0.988], ["O", 0.6423, 0.4614, 0.6169], ["Si", 0.1546, 0.8705, 0.6107], ["O", 0.7331, 0.7319, 0.4793], ["N", 0.63, 0.1429, 0.9765], ["O", 0.2473, 0.4683, 0.9523], ["N", 0.4573, 0.5017, 0.5433], ["O", 0.4917, 0.7094, 0.9446], ["Y", 0.8267, 0.1916, 0.8182], ["O", 0.6849, 0.7826, 0.8093]]}, "definitions": "The barrier for holes is the channel's valence edge less the insulator's, and that for electrons is the insulator's conduction edge less the channel's. By our own rule, the glass's valence edge passes over one filled level for every 20 anions, which in oxides usually puts it 0.2 to 0.7 eV under the highest, and with nitrogen can put it further. Its conduction edge passes over up to as many empty levels that are spread over fewer than ten atoms.", "run_times": ["r²SCAN and HSE06 on the channel's crystal in our DFT code (8 atoms): 227 s on 16 vCPUs (AMD EPYC).", "melt, quench and vibrations of the glass with PET-MAD, 6 runs (103 atoms): 1,673 to 2,345 s each on 4 vCPUs (AMD EPYC).", "r²SCAN relaxation of the glass in our DFT code, 6 runs (103 atoms): 147 to 451 s each on 16 vCPUs (AMD EPYC, Intel Xeon).", "levels of the glass in our DFT code, once with HSE06 and twice with dielectric-dependent PBE0, 6 runs (103 atoms): 207 to 325 s each on 16 vCPUs (AMD EPYC, Intel Xeon).", "melt and quench of the insulator on the channel with PET-MAD, 10 runs (232 atoms): 556 to 2,090 s each on 16 vCPUs (AMD EPYC, Intel Xeon).", "r²SCAN relaxation of the stack in our DFT code, 10 runs (232 atoms): 200 to 731 s each on 16 vCPUs (AMD EPYC, Intel Xeon)."]}